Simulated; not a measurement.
{"formula": "CsYMnTe3", "space_group": "Cmcm", "property": "effective masses", "method": {"name": "r²SCAN+rVV10 without spin–orbit coupling or phonons, as the bare bands' conductivity masses, averaged over each edge's carriers at 300 K", "program": "The DFT code and BoltzTraP2 26.3.1", "known_error": "We have no test on magnets, whose masses depend strongly on the functional."}, "notes": ["A carrier's mass is the harmonic mean over directions.", "The distance to the next band is the least at one k-point, among the states within 0.1 eV of the edge.", "The masses are averaged over magnetic domains.", "Spin–orbit coupling on its heavy atoms can change the masses markedly.", "The moments are held in their order, which a real crystal may have lost at 300 K. Another order, even of nearly the same energy, can halve or double a heavy mass.", "The remaining notes are on the crystal's structure and ground state.", "Without a U, the gap in r²SCAN+rVV10 of a compound with moments on an open d shell can be several times too narrow.", "With spin–orbit coupling a gap in r²SCAN+rVV10 is usually too narrow, so it needn't be nearer the real one than the gap without.", "r²SCAN+rVV10 can choose the wrong magnetic order, or give one to a crystal that really has none."], "caution": "The crystal's structure or ground state is in some doubt; see the notes after the results.", "structure": {"cell": {"a": 4.428, "b": 16.717, "c": 11.709}, "sites": [["Cs", "4c", 0, 0.2564, 0.25], ["Y", "4a", 0, 0, 0], ["Mn", "4c", 0, 0.5398, 0.25], ["Te", "4c", 0, 0.9417, 0.25], ["Te", "8f", 0, 0.3762, 0.5539]], "relaxed_in": "r²SCAN+rVV10", "starting_structure": "a calculated one, made by putting other elements into a structure from the Materials Project or the Crystallography Open Database and relaxing it with the learned potential PET-OMat"}, "values": {"electron_mass_mₑ": 1.8, "electron_masses_by_direction_mₑ": {"along c": 1.1, "along a": 1.4, "along b": 14}, "electron_density_of_states_mass_mₑ": 4.8, "effective_density_of_conduction_states_at_300_K_per_cm3": 2.6e+20, "distance_to_the_next_conduction_band_of_its_spin_eV": 0.01, "hole_mass_mₑ": 0.84, "hole_masses_by_direction_mₑ": {"along a": 0.36, "along c": 2.2, "along b": 2.8}, "hole_density_of_states_mass_mₑ": 1.2, "effective_density_of_valence_states_at_300_K_per_cm3": 3.2e+19, "distance_to_the_next_valence_band_of_its_spin_eV": 0.05}, "ground_state": {"method": "r²SCAN+rVV10", "program": "dft", "energy_above_hull_meV_per_atom": 0, "magnetic_order": "antiferromagnetic"}, "notes_on_the_results": {"notes": ["The magnetic cell is twice as large as the crystal's primitive cell. That folds the bands, so the next band can be the same one, brought from another wavevector.", "The remaining notes are on the crystal's structure and ground state.", "The ground state's band edges weren't searched for again with spin–orbit coupling, so its gap with that may be too wide."]}, "run_times": {"this_property": ["r²SCAN+rVV10 single point with band energies, 7 runs (24 atoms, 48 k-points, spin-polarised): from 20 s (bands at 1 k-point) to 9.7 min (bands at 320 k-points) on 16 vCPUs, summing to 33 min.", "BoltzTraP2, band interpolation and Boltzmann transport (24 atoms, 24 bands, 668 irreducible k-points): 21 s on 4 vCPUs (AMD EPYC).", "Together these used 8.9 vCPU-hours."]}}